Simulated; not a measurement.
{"material": "amorphous Al₀.₉La₀.₁O₁.₅ on GaN", "family": "amorphous insulators on GaN and silicon carbide", "design": {"channel": "GaN", "host": "Al", "guest": "La", "share": 0.1, "nitrogen": 0}, "what": "one cell of amorphous Al₀.₉La₀.₁O₁.₅", "formula": "Al43La5O72", "method": "Quenched from the melt with the learned potential PET-MAD, which also gave the vibrations, and relaxed with its cell in r²SCAN (our DFT code). The gap with vibrations is from one snapshot, so its difference from the gap at rest is noisy. A gap is at Γ. It passes over one filled level for every 20 anions, and up to as many empty ones that are spread over fewer than ten atoms. Our DFT code is version 0.2.0, and VASP is version 6.6.1, in our patched build r10. PET-MAD gives forces in two ways, as the gradient of its energy and by a quicker direct prediction, which needn't agree with it. This cell was quenched with the gradient, and the glasses in the method's own check against measurements with the direct forces. The optical permittivity is from r²SCAN in VASP.", "check_against_measurements": {"summary": "Barriers for holes were compared with 18 photoemission values from three groups, mostly of simple oxides on GaN. A change of insulator within one group's values was 0.63 eV off, against 1.03 eV for predicting no change, but among the metal oxides alone it was hardly better than predicting no change. Barriers for electrons failed the same check (1.6 eV off, no better than no change), and oxynitrides, the interface's own dipole and the other properties are unchecked.", "properties": {"barrier for holes": {"bar": "missed, with an error in a change of 0.63 eV, where 0.5 was allowed and predicting no change gives 1.03", "least_change_taken_as_resolved": "0.65 eV"}}, "failed": {"barrier for electrons": "an error in a change of 1.63 eV, against a bar of 0.50 and 1.60 for predicting no change"}}, "known_limit": "Against 12 measured cases on GaN and SiC, ten of this method's conduction edges were within about 0.8 eV, as often high as low. MgO's was about 3 eV too low, and that of an oxide of Al and Ti 1.5 eV too high. So a change in the barrier for electrons between insulators was no better than predicting none.", "caveats": ["By our own rule, a cell is partly crystallised if its cations' strongest Bragg peak is over half a perfect crystal's. Glassy ones have 0.15 to 0.4 of it, and some lie between.", "The hybrid's gaps of these glasses can miss those of real films by about 2 eV either way. Silica's is 9.9 eV against a measured 8.9 (Afanas'ev and Stesmans, 2000), and MgO's barriers on GaN are 2.3 eV for holes and 0.1 for electrons, against a measured 1.2 and 2.8 (Supardan and colleagues, 2019)."], "quench_ps": 13.8, "partly_crystallised": false, "density_g_cm3": 3.338, "optical_permittivity_zz": 2.777, "gap_ev": {"r2scan": 4.098, "hse06": 5.166, "dielectric_dependent_pbe0": 6.986, "dielectric_dependent_pbe0_with_vibrations": 6.565}, "cations": {"Al": {"anions_around": 4.302, "median_bond_angstrom": 1.787}, "La": {"anions_around": 7.2, "median_bond_angstrom": 2.495}}, "largest_force_left_ev_angstrom": 0.05, "structure_from_learned_potential": {"lattice_angstrom": [[11.442, 0.0, 0.0], [0.0, 11.442, 0.0], [0.0, 0.0, 11.442]], "sites_fractional": [["O", 0.4842, 0.7211, 0.8708], ["O", 0.2951, 0.9069, 0.0749], ["O", 0.3461, 0.3804, 0.3371], ["O", 0.6558, 0.1677, 0.0187], ["Al", 0.771, 0.189, 0.6619], ["O", 0.3412, 0.6566, 0.1394], ["Al", 0.5614, 0.4354, 0.6484], ["O", 0.6947, 0.0614, 0.6084], ["Al", 0.9662, 0.5759, 0.0788], ["O", 0.1925, 0.4645, 0.7526], ["O", 0.5903, 0.5747, 0.7158], ["O", 0.8599, 0.6687, 0.671], ["Al", 0.5666, 0.0603, 0.5278], ["O", 0.5713, 0.9691, 0.4088], ["Al", 0.7121, 0.6754, 0.7077], ["O", 0.704, 0.3277, 0.6105], ["Al", 0.9538, 0.5463, 0.6596], ["Al", 0.369, 0.8198, 0.9422], ["Al", 0.6427, 0.0897, 0.885], ["Al", 0.0804, 0.3789, 0.4589], ["Al", 0.4343, 0.9297, 0.1433], ["O", 0.0704, 0.652, 0.6596], ["Al", 0.8101, 0.2004, 0.3144], ["Al", 0.7987, 0.4176, 0.5133], ["O", 0.7142, 0.7141, 0.8589], ["Al", 0.3197, 0.7327, 0.2743], ["Al", 0.6172, 0.8118, 0.9382], ["O", 0.0905, 0.8849, 0.7631], ["Al", 0.3117, 0.4151, 0.8225], ["O", 0.6422, 0.9429, 0.8364], ["O", 0.7642, 0.1458, 0.8071], ["Al", 0.5766, 0.8277, 0.3408], ["O", 0.7179, 0.444, 0.1324], ["O", 0.8728, 0.9059, 0.7159], ["O", 0.2779, 0.0416, 0.4302], ["O", 0.4643, 0.999, 0.6285], ["Al", 0.9696, 0.7791, 0.7254], ["Al", 0.2506, 0.5983, 0.0278], ["O", 0.2985, 0.2889, 0.9095], ["O", 0.2425, 0.7313, 0.9215], ["O", 0.6562, 0.8043, 0.6442], ["O", 0.9615, 0.7399, 0.8769], ["Al", 0.8308, 0.7121, 0.9607], ["Al", 0.0931, 0.7649, 0.953], ["O", 0.2048, 0.8071, 0.3366], ["O", 0.8792, 0.7065, 0.1156], ["O", 0.4386, 0.8311, 0.2645], ["O", 0.1534, 0.2535, 0.1128], ["O", 0.2289, 0.4723, 0.1307], ["O", 0.191, 0.4717, 0.5107], ["O", 0.8471, 0.2531, 0.176], ["Al", 0.2249, 0.9265, 0.7148], ["Al", 0.9678, 0.3801, 0.8878], ["O", 0.4678, 0.178, 0.5009], ["O", 0.2574, 0.8619, 0.5819], ["O", 0.8873, 0.0734, 0.0102], ["O", 0.6391, 0.6847, 0.0992], ["O", 0.9212, 0.4441, 0.761], ["O", 0.769, 0.8564, 0.0184], ["La", 0.5396, 0.3371, 0.3562], ["Al", 0.7473, 0.7842, 0.1764], ["Al", 0.897, 0.9327, 0.0711], ["La", 0.9819, 0.0646, 0.8219], ["O", 0.8281, 0.3275, 0.9501], ["Al", 0.7474, 0.4544, 0.979], ["O", 0.3461, 0.598, 0.3485], ["Al", 0.8063, 0.2004, 0.0343], ["O", 0.4801, 0.4395, 0.5201], ["O", 0.7145, 0.742, 0.3266], ["O", 0.336, 0.6066, 0.5991], ["O", 0.9173, 0.1148, 0.3715], ["O", 0.537, 0.7236, 0.4537], ["O", 0.4998, 0.1378, 0.8472], ["O", 0.3473, 0.9115, 0.8132], ["La", 0.45, 0.7673, 0.6286], ["O", 0.9558, 0.4868, 0.2047], ["Al", 0.6014, 0.5482, 0.16], ["Al", 0.3468, 0.5015, 0.2231], ["Al", 0.342, 0.5039, 0.4709], ["Al", 0.8339, 0.4038, 0.2233], ["O", 0.4991, 0.8847, 0.0108], ["O", 0.1123, 0.03, 0.217], ["O", 0.0938, 0.3545, 0.3081], ["Al", 0.9923, 0.9885, 0.3054], ["Al", 0.3486, 0.0894, 0.5524], ["O", 0.603, 0.4745, 0.9382], ["Al", 0.0955, 0.3951, 0.1544], ["O", 0.1688, 0.0734, 0.953], ["Al", 0.0031, 0.1201, 0.503], ["O", 0.6654, 0.1625, 0.3177], ["O", 0.4611, 0.4048, 0.7675], ["O", 0.9508, 0.448, 0.5287], ["Al", 0.1955, 0.5635, 0.6406], ["Al", 0.5911, 0.041, 0.2684], ["O", 0.7971, 0.3502, 0.37], ["Al", 0.1682, 0.2254, 0.963], ["O", 0.4787, 0.4475, 0.1537], ["O", 0.9158, 0.1575, 0.6217], ["La", 0.4852, 0.3054, 0.99], ["O", 0.0435, 0.8939, 0.0253], ["O", 0.3611, 0.5222, 0.9272], ["La", 0.2266, 0.198, 0.297], ["O", 0.6124, 0.5279, 0.313], ["Al", 0.199, 0.9082, 0.4453], ["O", 0.4596, 0.0746, 0.1962], ["O", 0.8842, 0.9218, 0.2224], ["O", 0.8537, 0.5575, 0.9646], ["Al", 0.6542, 0.6303, 0.4158], ["O", 0.0486, 0.251, 0.869], ["Al", 0.7237, 0.9289, 0.7012], ["Al", 0.5028, 0.5633, 0.8574], ["O", 0.1001, 0.6487, 0.0532], ["O", 0.1096, 0.2276, 0.4892], ["O", 0.6402, 0.9097, 0.2093], ["Al", 0.4098, 0.0466, 0.7704], ["O", 0.0536, 0.9741, 0.454], ["O", 0.2727, 0.0819, 0.6909], ["O", 0.0367, 0.4374, 0.0123], ["O", 0.719, 0.5459, 0.5252], ["Al", 0.1612, 0.9836, 0.0768]]}, "structure_after_r2scan": {"lattice_angstrom": [[11.441, 0.237, 0.221], [0.237, 11.379, -0.127], [0.221, -0.127, 11.499]], "sites_fractional": [["O", 0.484, 0.7216, 0.871], ["O", 0.2991, 0.9113, 0.0793], ["O", 0.3472, 0.3802, 0.3383], ["O", 0.6511, 0.1747, 0.0179], ["Al", 0.7666, 0.1901, 0.6584], ["O", 0.3366, 0.655, 0.1438], ["Al", 0.5619, 0.4338, 0.6457], ["O", 0.6954, 0.0609, 0.6045], ["Al", 0.9653, 0.5706, 0.0779], ["O", 0.1958, 0.4708, 0.7589], ["O", 0.5914, 0.5723, 0.7155], ["O", 0.8616, 0.6663, 0.6733], ["Al", 0.5653, 0.0606, 0.5316], ["O", 0.5711, 0.9709, 0.4094], ["Al", 0.7122, 0.6707, 0.7034], ["O", 0.7031, 0.3319, 0.6057], ["Al", 0.9575, 0.5429, 0.6584], ["Al", 0.3689, 0.8249, 0.9454], ["Al", 0.6399, 0.0924, 0.8847], ["Al", 0.0866, 0.3802, 0.4572], ["Al", 0.4384, 0.9304, 0.1469], ["O", 0.0701, 0.6516, 0.6588], ["Al", 0.8119, 0.1979, 0.3098], ["Al", 0.8001, 0.4208, 0.5085], ["O", 0.7151, 0.7094, 0.8572], ["Al", 0.3181, 0.734, 0.2778], ["Al", 0.6192, 0.8183, 0.9294], ["O", 0.0894, 0.8839, 0.7676], ["Al", 0.3146, 0.4153, 0.8221], ["O", 0.648, 0.9444, 0.8339], ["O", 0.7549, 0.1508, 0.8022], ["Al", 0.5689, 0.8284, 0.3422], ["O", 0.72, 0.4412, 0.1285], ["O", 0.8749, 0.9049, 0.7083], ["O", 0.2809, 0.0398, 0.4361], ["O", 0.4639, 0.0017, 0.6329], ["Al", 0.971, 0.777, 0.7244], ["Al", 0.251, 0.5998, 0.0315], ["O", 0.2991, 0.2872, 0.9026], ["O", 0.2449, 0.7357, 0.9294], ["O", 0.6566, 0.8023, 0.6443], ["O", 0.9617, 0.7409, 0.876], ["Al", 0.8309, 0.7083, 0.9566], ["Al", 0.0913, 0.7632, 0.9514], ["O", 0.2, 0.8094, 0.3421], ["O", 0.8742, 0.7048, 0.1135], ["O", 0.4339, 0.8315, 0.2667], ["O", 0.1678, 0.2478, 0.1083], ["O", 0.2302, 0.472, 0.1322], ["O", 0.1933, 0.4702, 0.5148], ["O", 0.8477, 0.25, 0.1719], ["Al", 0.2234, 0.9311, 0.7229], ["Al", 0.9731, 0.3788, 0.887], ["O", 0.4643, 0.1792, 0.5052], ["O", 0.2584, 0.8666, 0.5871], ["O", 0.8766, 0.0675, 0.0023], ["O", 0.6331, 0.677, 0.1023], ["O", 0.9323, 0.441, 0.7596], ["O", 0.7642, 0.8532, 0.0192], ["La", 0.5408, 0.3354, 0.3546], ["Al", 0.7333, 0.7751, 0.1691], ["Al", 0.8914, 0.9314, 0.0735], ["La", 0.9751, 0.0679, 0.8166], ["O", 0.8334, 0.3234, 0.9462], ["Al", 0.7484, 0.4532, 0.9757], ["O", 0.3452, 0.5992, 0.3509], ["Al", 0.8017, 0.202, 0.0326], ["O", 0.483, 0.4414, 0.5191], ["O", 0.7085, 0.7422, 0.3216], ["O", 0.3351, 0.6081, 0.5996], ["O", 0.9234, 0.1259, 0.3741], ["O", 0.5323, 0.7272, 0.4552], ["O", 0.4946, 0.1353, 0.8534], ["O", 0.3474, 0.9126, 0.8149], ["La", 0.4486, 0.7661, 0.6366], ["O", 0.9534, 0.4846, 0.2047], ["Al", 0.6001, 0.5443, 0.1648], ["Al", 0.343, 0.5012, 0.226], ["Al", 0.3431, 0.5043, 0.4708], ["Al", 0.8328, 0.4027, 0.2211], ["O", 0.5002, 0.8887, 0.0084], ["O", 0.115, 0.0331, 0.2169], ["O", 0.1015, 0.3552, 0.3067], ["Al", 0.9959, 0.9928, 0.3065], ["Al", 0.3459, 0.0917, 0.5575], ["O", 0.6045, 0.4713, 0.936], ["Al", 0.1015, 0.3902, 0.1538], ["O", 0.17, 0.0655, 0.9475], ["Al", 0.0058, 0.1276, 0.5023], ["O", 0.6687, 0.159, 0.3142], ["O", 0.4638, 0.4038, 0.7648], ["O", 0.951, 0.4475, 0.5255], ["Al", 0.198, 0.5631, 0.6445], ["Al", 0.5885, 0.0418, 0.2714], ["O", 0.7951, 0.3502, 0.3671], ["Al", 0.1721, 0.2191, 0.9566], ["O", 0.4809, 0.4459, 0.1588], ["O", 0.9146, 0.1614, 0.6227], ["La", 0.4785, 0.3098, 0.9923], ["O", 0.0428, 0.892, 0.0315], ["O", 0.3631, 0.5203, 0.9297], ["La", 0.235, 0.1891, 0.2941], ["O", 0.617, 0.5254, 0.3152], ["Al", 0.1998, 0.9106, 0.4527], ["O", 0.4545, 0.0781, 0.2059], ["O", 0.8841, 0.9421, 0.2241], ["O", 0.8571, 0.5522, 0.9634], ["Al", 0.6544, 0.6325, 0.4146], ["O", 0.0547, 0.2459, 0.8646], ["Al", 0.7259, 0.9272, 0.694], ["Al", 0.5051, 0.5627, 0.8585], ["O", 0.0962, 0.6428, 0.0456], ["O", 0.1141, 0.2294, 0.4889], ["O", 0.6285, 0.9072, 0.2045], ["Al", 0.4037, 0.0504, 0.7756], ["O", 0.0543, 0.9791, 0.4549], ["O", 0.268, 0.0856, 0.6977], ["O", 0.0403, 0.428, 0.0137], ["O", 0.723, 0.5548, 0.5238], ["Al", 0.1593, 0.9829, 0.0744]]}, "run_times": ["r²SCAN and HSE06 on the channel's crystal in our DFT code (4 atoms): 11 s on 16 vCPUs (Intel Xeon).", "melt and quench of the insulator on the channel with PET-MAD, 10 runs (302 atoms): 1,543 to 2,186 s each on 16 vCPUs (AMD EPYC).", "r²SCAN relaxation of the stack in our DFT code, 10 runs (392 atoms): 462 to 1,140 s each on 16 vCPUs (AMD EPYC, Intel Xeon).", "melt, quench and vibrations of the glass with PET-MAD, on its energy's gradient, 6 runs (120 atoms): 4,517 to 4,738 s each on 4 vCPUs (AMD EPYC).", "r²SCAN relaxation of the glass in our DFT code, 6 runs (120 atoms): 116 to 325 s each on 16 vCPUs (AMD EPYC, Intel Xeon).", "levels of the glass in our DFT code, once with HSE06 and twice with dielectric-dependent PBE0, 6 runs (120 atoms): 191 to 395 s each on 16 vCPUs (AMD EPYC, Intel Xeon)."]}